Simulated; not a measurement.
{"formula": "C8H22I6N2", "space_group": "P-1", "property": "effective masses", "method": {"name": "r²SCAN+rVV10 without spin–orbit coupling or phonons, as the bare bands' conductivity masses, averaged over each edge's carriers at 300 K", "program": "The DFT code and BoltzTraP2 26.3.1"}, "notes": ["A carrier's mass is the harmonic mean over directions.", "The distance to the next band is the least at one k-point, among the states within 0.1 eV of the edge.", "Spin–orbit coupling on its heavy atoms can change the masses markedly.", "Coordinates of k are in the reciprocal axes of the conventional cell.", "The remaining notes are on the crystal's structure and ground state.", "With spin–orbit coupling a gap in r²SCAN+rVV10 is usually too narrow, so it needn't be nearer the real one than the gap without."], "caution": "Some of these results are doubtful; see the notes after them.", "values": {"electron_mass_mₑ": 2.2, "electron_masses_by_direction_mₑ": {"at 13° from [1−11]": 0.79, "at 25° from [1−1−1]": 20, "at 28° from [11−1]": 35}, "electron_density_of_states_mass_mₑ": 7.1, "effective_density_of_conduction_states_at_300_K_per_cm3": 4.8e+20, "conduction_bottom_at": "near k = (0.22, 0.06, −0.27)", "distance_to_the_next_conduction_band_eV": 1.02, "hole_mass_mₑ": 3.3, "hole_masses_by_direction_mₑ": {"at 22° from a": 1.3, "at 16° from [10−1]": 6.8, "at 8° from b": 42}, "hole_density_of_states_mass_mₑ": 6.0, "effective_density_of_valence_states_at_300_K_per_cm3": 3.7e+20, "valence_top_at": "zone-boundary point k = (0.5, 0, 0.5)", "distance_to_the_next_valence_band_eV": 0.03}, "structure": {"cell": {"a": 6.18, "b": 7.014, "c": 12.406, "alpha": 76.51, "beta": 77.55, "gamma": 83.29}, "sites": [["C", "2i", 0.0006, 0.0571, 0.4398], ["C", "2i", 0.1993, 0.8483, 0.7231], ["C", "2i", 0.2106, 0.9581, 0.6011], ["C", "2i", 0.4063, 0.8606, 0.7668], ["H", "2i", 0.0234, 0.2123, 0.434], ["H", "2i", 0.0552, 0.9079, 0.777], ["H", "2i", 0.1437, 0.0017, 0.3833], ["H", "2i", 0.174, 0.6935, 0.7302], ["H", "2i", 0.2369, 0.1132, 0.5932], ["H", "2i", 0.2443, 0.8088, 0.9362], ["H", "2i", 0.3496, 0.6046, 0.894], ["H", "2i", 0.3538, 0.8976, 0.5471], ["H", "2i", 0.4349, 1.0115, 0.7662], ["H", "2i", 0.4465, 0.2061, 0.2806], ["H", "2i", 0.5162, 0.7516, 0.9215], ["N", "2i", 0.3794, 0.7493, 0.8871], ["I", "2i", 0.121, 0.6512, 0.2194], ["I", "2i", 0.198, 0.2434, 0.9536], ["I", "2i", 0.4018, 0.5751, 0.379]], "relaxed_in": "r²SCAN+rVV10", "starting_structure": "a measured one from the Crystallography Open Database"}, "ground_state": {"method": "r²SCAN+rVV10", "program": "dft", "energy_above_hull_meV_per_atom": 42, "magnetic_order": "none"}, "notes_on_the_results": {"notes": ["The remaining notes are on the crystal's structure and ground state.", "In our tests on crystals of molecules, so narrow a gap in r²SCAN+rVV10 was typically 25 to 40% narrower than HSE06's, which may itself be too narrow."], "on_the_method": {"known_error": "We have no test on crystals of molecules or on bands as narrow as its holes', whose masses depend strongly on the functional, and whose real carriers often hop as small polarons."}}, "run_times": {"this_property": ["r²SCAN+rVV10 single point with band energies, 6 runs (38 atoms, 24 k-points): from 11 s (bands at 1 k-point) to 79 s (bands at 320 k-points) on 16 vCPUs, summing to 3.9 min.", "BoltzTraP2, band interpolation and Boltzmann transport (38 atoms, 7 bands, 570 irreducible k-points): 6 s on 4 vCPUs (AMD EPYC).", "Together these used 62 vCPU-minutes."]}}